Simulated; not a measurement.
{"material": "amorphous Zr₆₉Mg₃₁ oxide", "nominal_atomic_percent": {"Mg": 11.52, "O": 62.83, "Zr": 25.65}, "how_its_cells_were_made": "The learned potential PET-MAD-S 1.6 cooled 6 melts of about 101 atoms (starting temperature 3500 to 3900 K) at 76 to 250 K/ps, with its pressure corrected to DFT's, to 45% of their starting temperature, and then to 300 K in a few ps. VASP, in r²SCAN+rVV10 without spin, then relaxed each glass's atoms and volume at 0 K. Springs kept the hot anions from pairing. So fast a quench leaves more disorder than a real glass has, and the composition may really crystallise or unmix.", "cell": "Number 2 of 6. One cell's values scatter about the glass's.", "atoms_in_the_cell": {"Mg": 11, "O": 63, "Zr": 26}, "structure": {"method": "A learned potential's quench, last relaxed in r²SCAN+rVV10 by our DFT code.", "cubic_cell_side_angstrom": 10.599, "positions_angstrom": {"Mg": [[2.16, 9.01, 8.68], [10.32, 6.81, 7.29], [0.27, 6.53, 2.37], [6.5, 1.78, 7.51], [9.04, 1.73, 3.13], [4.99, 8.13, 0.27], [1.48, 1.92, 3.52], [4.39, 3.66, 8.55], [1.77, 4.68, 8.01], [5.51, 4.96, 0.93], [9.83, 9.72, 7.8]], "O": [[2.34, 10.1, 1.77], [3.66, 6.46, 3.45], [4.58, 6.5, 5.72], [4.47, 0.93, 1.38], [9.7, 5.63, 0.91], [8.86, 8.38, 1.12], [0.4, 0.3, 3.28], [3.26, 8.32, 10.02], [4.96, 3.76, 4.37], [6.33, 0.34, 3.19], [7.42, 3.21, 3.73], [8.71, 8.96, 9.18], [7.9, 3.11, 6.77], [9.39, 5.44, 3.42], [8.77, 0.33, 1.65], [10.21, 2.65, 4.49], [0.38, 0.43, 0.28], [9.54, 2.97, 1.55], [7.57, 0.95, 9.51], [4.39, 3.7, 1.9], [4.71, 9.21, 4.68], [9.02, 6.18, 8.67], [0.43, 8.18, 8.55], [6.25, 9.85, 0.18], [1.97, 8.83, 4.81], [6.71, 2.65, 1.23], [1.74, 2.73, 1.74], [8.77, 0.44, 4.7], [7.01, 6.2, 4.99], [9.44, 5.64, 5.97], [0.26, 3.22, 6.88], [5.97, 7.78, 9.18], [5.59, 0.98, 5.74], [3.66, 1.37, 3.8], [6.18, 8.88, 6.78], [2.23, 3.51, 4.53], [3.64, 5.58, 8.68], [1.3, 5.91, 4.02], [10.03, 1.12, 8.41], [5.26, 3.28, 6.79], [3.35, 8.3, 7.2], [0.96, 5.51, 9.57], [1.3, 2.69, 9.71], [0.83, 7.81, 0.8], [2.88, 0.8, 6.4], [3.91, 2.34, 9.95], [9.3, 3.44, 9.66], [10.19, 8.22, 3.39], [1.72, 5.33, 1.47], [5.27, 0.32, 8.34], [2.8, 3.16, 7.39], [4.24, 6.3, 0.74], [5.3, 8.55, 2.2], [9.59, 8.37, 6.05], [6.5, 5.77, 2.52], [1.43, 5.93, 6.56], [0.37, 0.28, 6.42], [2.3, 0.27, 9.08], [6.23, 3.12, 9.13], [7.25, 5.12, 0.1], [7.38, 8.5, 3.87], [6.46, 5.44, 7.48], [7.92, 0.22, 7.03]], "Zr": [[7.34, 9.5, 1.86], [2.97, 4.62, 2.89], [3.79, 2.51, 5.65], [6.9, 9.57, 8.7], [1.47, 1.61, 7.87], [4.04, 10.14, 2.89], [9.75, 7.36, 10.1], [5.58, 7.12, 3.8], [5.62, 2.36, 2.93], [9.39, 1.76, 6.34], [0.15, 9.64, 1.65], [4.99, 6.82, 7.73], [9.27, 1.51, 10.33], [0.16, 9.63, 4.83], [2.47, 1.29, 0.36], [8.17, 4.57, 1.92], [0.44, 4.01, 0.41], [2.62, 7.01, 5.27], [6.61, 4.28, 5.59], [0.25, 4.49, 5.14], [8.81, 7.03, 4.6], [7.8, 4.56, 8.88], [6.97, 10.17, 5.19], [5.72, 1.5, 10.38], [4.31, 10.0, 6.63], [2.53, 6.58, 10.48]]}}, "density": {"method": "The volume that VASP's r²SCAN+rVV10 gave after the learned potential's quench.", "known_error": "It was 4% from the measured density (root mean square) in 45 oxide glasses and dense films.", "g_per_cm3": 5.09}, "thermal_conductivity": {"method": "Calculated by the harmonic theory of Allen and Feldman, in r²SCAN+rVV10 without spin, by our plane-wave PAW DFT code. That relaxed the cell's atoms again at its volume, to 0.003 eV/Å, and found its force constants by perturbation theory, at 500 eV and Γ. They were interpolated to 4×4×4 wavevectors, with the long-ranged forces of the Born charges. A mode's diffusivity sums its couplings to the others by the heat flux, and we gave that sum's delta function a Gaussian's standard deviation of 1.2 meV, which is four spacings of the lower half of the modes. The modes have Bose–Einstein statistics, and the structure is frozen at every temperature. Anharmonicity, the long free paths of sound waves, any electrons' heat and a film's interfaces are left out.", "known_error": "It usually reads low, and it failed its check on films. For about 55 bulk oxide glasses at room temperature, it gave a median 0.8 of the measured value, and 0.65 to 1.1 for eight in ten. About a quarter of those were measured as diffusivities, which we multiplied by our own heat capacities. For 19 oxide and nitride films the median was 0.8 too, but that range was 0.5 to 1.6, and it predicted the changes between one laboratory's films no better than assuming none. In–Zn and In–Ga–Zn oxides read 0.45 to 0.75, and no oxide of Hf or Zr could be checked. Other temperatures are nearly unchecked, and the cold values can be much lower still, as Si₃N₄'s was at 100 K.", "at_300_k_w_per_m_k": 1.12, "along_x_y_and_z_at_300_k_w_per_m_k": [1.17, 1.02, 1.17], "by_temperature_w_per_m_k": {"100 K": 0.513, "150 K": 0.751, "200 K": 0.921, "250 K": 1.04, "300 K": 1.12, "400 K": 1.22, "500 K": 1.27, "600 K": 1.3}}, "dielectric_response": {"method": "Perturbation theory in r²SCAN+rVV10 by our DFT code, on a shifted 2×2×2 mesh, with the ions' part from the harmonic modes at Γ. One soft mode can dominate that part in a cell.", "known_error": "These weren't themselves checked against measurements. In 356 oxide cells both constants were a median 2% above those of a method in VASP, whose static constant erred by about 25% against measured oxides. That one was 1.6 to 1.8 times too high for five of nine films with much La or Zr, and only 0.4 to 0.6 of the four highest measured constants, those of Nb₂O₅, SrTa₂O₆, LaLuO₃ and a bismuth borate.", "electronic_dielectric_constant": 4.37, "static_dielectric_constant": 22.7, "mean_born_charges_e": {"Mg": 2.13, "O": -2.45, "Zr": 5.03}}, "notes_on_the_results": {"remarks": ["1 of the 6 melts showed Bragg peaks at first, and ended amorphous only when cooled again, faster."]}, "run_times": ["r²SCAN+rVV10 relaxation, perturbation theory with a field and Allen–Feldman sums in our DFT code (100 atoms): 450 s on 16 vCPUs (AMD EPYC)."]}